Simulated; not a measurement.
{"formula": "C12H12ClNO3", "space_group": "P-1", "property": "electric field gradients and quadrupole couplings", "method": {"name": "r²SCAN+rVV10", "program": "dft", "known_error": "In our tests on 74 crystals, 83 quadrupole couplings of various elements lay typically 10% from the measured ones, and within 25% four times in five, though small ones can be far off."}, "notes": ["The gradients are for atoms at rest. Vzz is the tensor's principal value of largest size. A coupling is the size of eQVzz/h, for the isotope's tabulated quadrupole moment Q (Stone, IAEA, INDC(NDS)-0833, 2021). A site's number counts its element's sites in the structure's order.", "Our tests had no ²H, and no ¹⁴N in a molecule. Where water or a CH₃, NH₃ or NH₄ group turns, a measured coupling is an average, and can be far smaller.", "The remaining notes are on the crystal's structure and ground state.", "In a crystal of molecules, the gap in r²SCAN+rVV10 was typically 35 to 45% narrower than by G₀W₀ in our tests."], "caution": "Some of these results are doubtful; see the notes after them.", "values": {"sites": {"C1": {"Vzz_1e21_V_per_m2": 3.72, "asymmetry": 0.08}, "C2": {"Vzz_1e21_V_per_m2": -2.9, "asymmetry": 0.94}, "C3": {"Vzz_1e21_V_per_m2": 1.83, "asymmetry": 0.83}, "C4": {"Vzz_1e21_V_per_m2": 3.63, "asymmetry": 0.17}, "C5": {"Vzz_1e21_V_per_m2": -3.03, "asymmetry": 0.67}, "C6": {"Vzz_1e21_V_per_m2": 2.71, "asymmetry": 0.18}, "C7": {"Vzz_1e21_V_per_m2": 3.03, "asymmetry": 0.2}, "C8": {"Vzz_1e21_V_per_m2": 3.3, "asymmetry": 0.85}, "C9": {"Vzz_1e21_V_per_m2": 3.53, "asymmetry": 0.12}, "C10": {"Vzz_1e21_V_per_m2": 0.83, "asymmetry": 0.78}, "C11": {"Vzz_1e21_V_per_m2": 2.6, "asymmetry": 0.13}, "C12": {"Vzz_1e21_V_per_m2": 5.23, "asymmetry": 0.09}, "H1": {"Vzz_1e21_V_per_m2": 2.74, "asymmetry": 0.04, "isotope": "2H", "quadrupole_coupling_size_MHz": 0.189, "highest_NQR_line_MHz": 0.144}, "H2": {"Vzz_1e21_V_per_m2": 3.55, "asymmetry": 0.18, "isotope": "2H", "quadrupole_coupling_size_MHz": 0.245, "highest_NQR_line_MHz": 0.195}, "H3": {"Vzz_1e21_V_per_m2": 2.86, "asymmetry": 0.06, "isotope": "2H", "quadrupole_coupling_size_MHz": 0.198, "highest_NQR_line_MHz": 0.151}, "H4": {"Vzz_1e21_V_per_m2": 2.86, "asymmetry": 0.1, "isotope": "2H", "quadrupole_coupling_size_MHz": 0.197, "highest_NQR_line_MHz": 0.153}, "H5": {"Vzz_1e21_V_per_m2": 2.84, "asymmetry": 0.04, "isotope": "2H", "quadrupole_coupling_size_MHz": 0.196, "highest_NQR_line_MHz": 0.149}, "H6": {"Vzz_1e21_V_per_m2": 2.77, "asymmetry": 0.03, "isotope": "2H", "quadrupole_coupling_size_MHz": 0.192, "highest_NQR_line_MHz": 0.145}, "H7": {"Vzz_1e21_V_per_m2": 2.67, "asymmetry": 0.1, "isotope": "2H", "quadrupole_coupling_size_MHz": 0.185, "highest_NQR_line_MHz": 0.143}, "H8": {"Vzz_1e21_V_per_m2": 2.78, "asymmetry": 0.03, "isotope": "2H", "quadrupole_coupling_size_MHz": 0.192, "highest_NQR_line_MHz": 0.146}, "H9": {"Vzz_1e21_V_per_m2": 2.75, "asymmetry": 0.1, "isotope": "2H", "quadrupole_coupling_size_MHz": 0.19, "highest_NQR_line_MHz": 0.147}, "H10": {"Vzz_1e21_V_per_m2": 2.88, "asymmetry": 0.04, "isotope": "2H", "quadrupole_coupling_size_MHz": 0.199, "highest_NQR_line_MHz": 0.151}, "H11": {"Vzz_1e21_V_per_m2": 2.86, "asymmetry": 0.07, "isotope": "2H", "quadrupole_coupling_size_MHz": 0.198, "highest_NQR_line_MHz": 0.152}, "H12": {"Vzz_1e21_V_per_m2": 2.68, "asymmetry": 0.1, "isotope": "2H", "quadrupole_coupling_size_MHz": 0.185, "highest_NQR_line_MHz": 0.143}, "O1": {"Vzz_1e21_V_per_m2": -14.6, "asymmetry": 0.07, "isotope": "17O", "quadrupole_coupling_size_MHz": 9.07, "highest_NQR_line_MHz": 2.72}, "O2": {"Vzz_1e21_V_per_m2": 16.0, "asymmetry": 0.46, "isotope": "17O", "quadrupole_coupling_size_MHz": 9.93, "highest_NQR_line_MHz": 2.87}, "O3": {"Vzz_1e21_V_per_m2": -15.2, "asymmetry": 0.12, "isotope": "17O", "quadrupole_coupling_size_MHz": 9.4, "highest_NQR_line_MHz": 2.81}, "N": {"Vzz_1e21_V_per_m2": -6.7, "asymmetry": 0.23, "isotope": "14N", "quadrupole_coupling_size_MHz": 3.31, "highest_NQR_line_MHz": 2.67}, "Cl": {"Vzz_1e21_V_per_m2": 35.1, "asymmetry": 0.1, "Vzz_axis": "towards a neighbouring C", "isotope": "35Cl", "quadrupole_coupling_size_MHz": 69.3, "highest_NQR_line_MHz": 34.7}}}, "structure": {"cell": {"a": 6.141, "b": 6.883, "c": 14.126, "alpha": 106.61, "beta": 92.55, "gamma": 102.85}, "sites": [["C", "2i", -0.006, 0.2405, 0.1589], ["C", "2i", 0.0907, 0.7628, 0.9403], ["C", "2i", 0.0732, 0.7648, 0.5031], ["C", "2i", 0.1212, 0.2708, 0.6873], ["C", "2i", 0.1336, 0.776, 0.7672], ["C", "2i", 0.1117, 0.7942, 0.3377], ["C", "2i", 0.1603, 0.3029, 0.5219], ["C", "2i", 0.1892, 0.791, 0.6016], ["C", "2i", 0.2073, 0.8111, 0.4313], ["C", "2i", 0.228, 0.2819, 0.7864], ["C", "2i", 0.2544, 0.3217, 0.6159], ["C", "2i", 0.4058, 0.7571, 0.0395], ["H", "2i", 0.1061, 0.2212, 0.831], ["H", "2i", 0.1158, 0.2484, 0.3385], ["H", "2i", 0.219, 0.8362, 0.284], ["H", "2i", 0.2733, 0.3426, 0.4697], ["H", "2i", 0.3136, 0.7972, 0.7789], ["H", "2i", 0.3125, 0.4427, 0.829], ["H", "2i", 0.323, 0.6055, 0.0471], ["H", "2i", 0.3572, 0.1932, 0.7765], ["H", "2i", 0.3821, 0.8824, 0.1026], ["H", "2i", 0.3875, 0.8659, 0.4506], ["H", "2i", 0.4353, 0.3759, 0.6348], ["H", "2i", 0.4166, 0.2307, 0.9679], ["O", "2i", 0.026, 0.25, -0.0065], ["O", "2i", 0.3124, 0.7778, 0.9485], ["O", "2i", 0.3938, 0.8298, 0.6197], ["N", "2i", 0.0515, 0.7686, 0.6751], ["Cl", "2i", 0.2811, 0.2739, 0.1794]], "relaxed_in": "r²SCAN+rVV10", "starting_structure": "a measured one from the Crystallography Open Database"}, "ground_state": {"method": "r²SCAN+rVV10", "program": "dft", "energy_above_hull_meV_per_atom": 240, "magnetic_order": "none"}, "notes_on_the_results": {"notes": ["By Löwdin's projections, Cl's p orbital along the axis of Vzz holds 1.27 electrons, and the two across it 1.93 each on average. These counts move charge from anions to cations, so they compare only between sites with like neighbours, and to about 0.03 electron. In our tests such counts followed large changes of a gradient, but not always those of about 10%.", "Where the asymmetry is near 1, Vzz's sign and axis say little.", "The remaining notes are on the crystal's structure and ground state.", "Its volume ends 9% smaller than in the measured structure from which it began. The calculation leaves out thermal and zero-point expansion."]}, "run_times": {"this_property": ["r²SCAN+rVV10 single point with electric field gradients (58 atoms, 80 k-points): 26 s on 16 vCPUs (AMD EPYC).", "r²SCAN+rVV10 single point (58 atoms, 80 k-points): 35 s on 16 vCPUs (AMD EPYC).", "Together these used 16 vCPU-minutes."]}}